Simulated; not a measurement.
{"film": "amorphous In–Ga–Zn oxide (In:Ga:Zn = 3:1:1)", "defect": "an added H₂ molecule", "series": "H₂ molecules in amorphous In–Ga–Zn oxide (In:Ga:Zn = 3:1:1), from site to site", "method": "Plane-wave PAW DFT in our DFT code, at the one k-point (¼, ¼, ¼) and at the film's own fixed lattice. r²SCAN found the structures, with the middle of a smooth cutoff at 330 eV in the searches and then at 540 eV. HSE06, DD-PBE0 and HISS are single points at those structures, at 510 eV. DD-PBE0 has 1/ε∞ = 0.26 of exact exchange, by the film's calculated ε∞, and HISS is a double range-separated hybrid. An even number of electrons was relaxed without spin, and then tested for a lower magnetic state in r²SCAN, but in the hybrids only at saddles with a narrow gap. \"HSE06, relaxed\" is no single point, but has each structure converged again in HSE06. At each charge DFT relaxed starting structures about the site, and for a full shell that stayed there a learned potential proposed more. The lowest form at the site was taken, which needn't be the lowest in the cell. Where hops were searched, it then settled, step by step, into any lower minimum that it reaches with its electrons kept, either over less than 0.2 eV or, if that minimum is no hop away, by a way no higher than its lowest hop. Values are for the settled form unless they say otherwise. Only intact H₂ was searched, and a split pair may lie lower. Its turning is treated as a harmonic vibration, which is crude in a wide void. A formation energy has the Fermi level at the conduction edge, counts O from ½O₂ and H from ½H₂ at rest, and has Kumagai and Oba's correction for a charge's images. A level (q/q′) is the Fermi level at which those charges tie. Levels are counted from the same method's conduction edge in the perfect cell, with its atoms at rest, so a negative one is in the gap and a positive one in the band. That edge is at Γ, from a 2×2×2 mesh. Electrons that spread over more than a quarter of the atoms are the band's, and give no value. Atoms' shares and charges, lengths and harmonic wavenumbers are r²SCAN's. A free energy adds the ideal gas and three modes for each atom that comes or goes, and no other change in the film's vibrations or edges. To see whether the glass itself had relaxed, each full shell's form was undone, with any missing O put back in the best of up to 25 holes. A form one hop away wasn't, and may include such a gain. It's the end of one of the lowest few hops, and others may end lower. In, Ga and Zn count as bonded to O within 2.65, 2.35 and 2.5 Å, and to H within 2.45, 2.2 and 2.25. A bond to O is broken or made if it passes that by 0.15 Å on both sides. Coordinates are in Å from the O, the vacant site, the H or the middle of two H.", "film's_making": "The film is modelled by 8 cubic, periodic and stoichiometric cells of 168 atoms, with no surface and no hydrogen of their own. A learned potential cooled each from a melt, at 10 K/ps from 1,900 to 700 K, at no pressure. r²SCAN relaxed the cells to zero pressure, though a cube keeps a shear stress of about 1 GPa, and aged them: it put a vacancy (neutral, and +2) or a proton at each O, or a hydride beside each metal atom, relaxed, undid that and relaxed again, and kept any form that was over 0.04 eV lower with no O–O or metal–metal bond. A wider search can still find lower ones. A sputtered or ALD film isn't made so, and its structure may differ.", "known_errors": "At 34 sites r²SCAN's search was repeated with twice the effort and another seed. Of their 60 forms, 49 kept their energy within 0.05 eV. Seven came out lower, by up to 0.4 eV (about 30% of r²SCAN's gap), and four higher, by up to 0.75. Forms in five compositions were relaxed again in cells eight times as large, in r²SCAN at the lower cutoff and with no new search. Some bare vacancies then gave their electrons to the band, and fell by 0.4 to 1.5 eV (30% of r²SCAN's gap or more), so the small cell can hold forms that a film wouldn't. They were all three neutral ones whose filled level lay within 0.3 eV of the conduction edge, three of 13 from there to 0.7, and seven of nine at +1 within 0.6, but none of 13 deeper forms. With electrons kept at the defect, 39 levels moved by 0.05 eV (root mean square; 4% of that gap), and 81 formation energies by 0.06, but 20 others, in which more than five atoms move over 0.5 Å, by 0.18 (15%). At the same structures, 16 r²SCAN levels differed in VASP by 0.04 eV, and 40 formation energies by 0.07 (root mean squares; 3 and 5% of the gap). From each method's conduction edge, 29 levels lay on average 0.57 eV higher in r²SCAN than in the RPA with G₀W₀'s edge, and 0.40 higher in HSE06 (19 and 14% of G₀W₀'s gap). DD-PBE0's and HISS's differed from the RPA's by 2 and 5% of it (root mean squares), though their gaps are 17% wider.", "lab_check": "We found no measured energy of H₂ in such a film, so that is unchecked. In crystalline ZnO, r²SCAN's harmonic H–H stretch was 1.4% under the one that measured lines imply.", "cell": {"atoms": "In42 Ga14 Zn14 O98", "side_Å": 13.01, "film's_density_g/cm³": 6.27}, "site": "cell 4, site 103, an O that was chosen beside its cell's widest void", "cell's_gap_eV": {"r²SCAN": 1.3, "HSE06": 2.39, "DD-PBE0": 3.17, "HISS": 3.3, "HSE06, relaxed": 2.48}, "charges": [{"charge": "0", "starting_structures": "33, of which 4 went to another place or bonding", "hydrogen_is": "H₂", "hydrogen": [{"nearest_O_Å": 2.399, "other_H_Å": 0.748, "Bader_charge_e": -0.02}, {"nearest_O_Å": 2.358, "other_H_Å": 0.748, "Bader_charge_e": 0.01}], "from_the_chosen_site_Å": 2.64, "film's_change": {"furthest_move": "O by 0.11 Å"}, "atoms_within_3.5_Å_xyz": "H -0.13 0.16 0.31; H 0.13 -0.16 -0.31; O 0.29 1.04 -2.33; O 0.28 -2.63 0.48; O 0.15 2.16 1.62; O -1.39 -0.45 2.37; In -1.42 1.87 -1.50; Ga -1.08 -2.14 1.56; O 2.78 0.57 0.91; Ga 1.92 2.13 0.98; O -2.75 1.43 0.06; O -2.49 -1.85 0.35; In -2.01 -1.87 -1.67; O -0.19 -1.84 -2.68; Ga -2.90 0.28 1.48; O -2.26 0.09 -2.52", "H's_wavenumbers_cm⁻¹": [4294, 551, 536, 383, 323, 281], "formation_energy_eV": {"r²SCAN": 0.1, "HSE06": 0.18, "DD-PBE0": 0.17, "HISS": 0.1, "HSE06, relaxed": 0.19}, "a_lower_form_one_hop_away": {"hop": "from H₂ to one H on metal and a hydroxyl", "barrier_in_r²SCAN_eV": 0.7, "formation_energy_eV": {"r²SCAN": -0.07, "HSE06": 0.0, "DD-PBE0": -0.01, "HISS": 0.0, "HSE06, relaxed": -0.01}}, "to_add_for_a_free_energy_eV": {"for its H, against 0.05 bar of H₂": {"100 °C": 0.59, "250 °C": 0.8, "400 °C": 1.0}}}], "note_on_the_runs": "A run of rough relaxations has up to four, with the time of all and the steps of the longest.", "run_times": ["rough r²SCAN relaxations of a search, in our DFT code, 10 runs (168 to 170 atoms): 77 to 654 s each on 8 vCPUs (AMD EPYC).", "relaxations with a learned potential, and not DFT (170 atoms): 7 s on one shared H100.", "r²SCAN relaxation and single point, in our DFT code (170 atoms): 188 s on 8 vCPUs (AMD EPYC).", "single points in HSE06, DD-PBE0, HISS, with the search for lower states, in our DFT code (170 atoms): 814 s on 16 vCPUs (AMD EPYC).", "HSE06 relaxation and single point, in our DFT code (170 atoms): 1,197 s on 16 vCPUs (Intel Xeon).", "r²SCAN force constants by finite differences, in our DFT code (170 atoms): 301 s on 8 vCPUs (AMD EPYC).", "the molecule H₂ in each method, in our DFT code (2 atoms): 46 s on one H200.", "rough r²SCAN relaxations of a search, in our DFT code (168 atoms): 7 s on one H200.", "r²SCAN relaxation and single point, in our DFT code (168 atoms): 14 s on one H200.", "single points in HSE06, DD-PBE0, HISS, with the search for lower states, in our DFT code (168 atoms): 46 s on one H200.", "HSE06 relaxation and single point, in our DFT code (168 atoms): 28 s on one H200.", "single points in r²SCAN, HSE06, DD-PBE0, HISS, with the search for lower states, in our DFT code (168 atoms): 146 s on one H200.", "single points in HSE06, with the search for lower states, in our DFT code (168 atoms): 36 s on one H200."]}